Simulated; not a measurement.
{"formula": "K2W(O2)4", "space_group": "R-3c", "property": "relaxed structure and formation energy", "method": {"name": "r²SCAN", "program": "dft", "known_error": "On oxides and halides in our tests, it missed measured formation enthalpies by 0.07 eV per atom and volumes by 1% on average. Its competing phases and elements may have used any of our builds. Put on one zero, their energies agreed within 0.13 meV per atom in nine of ten, but about one magnetic run in fifty ended in another state."}, "notes": ["A learned potential took the relaxation's first steps, and DFT finished it. No distortion of lower symmetry was looked for, except any that an order of spins or orbitals brings, so the crystal may be unstable against one.", "The values with spin–orbit coupling rest on a further run, with no atom moved. All the others leave it out.", "The hull is built from a list of measured and predicted phases of these elements, in the same method. Most of those were relaxed by a learned potential and then loosely by DFT, which in a few left the potential's cell as it was.", "In our tests the cohesive energies of 22 transition metals missed by 0.4 eV per atom on average, and a compound carries its elements' errors in proportion.", "A label such as K1 counts that element's sites, in the structure's order.", "The formation energy is relative to bcc K, bcc W and O₂ molecules.", "Our list of phases has no other structure of this formula, so none was compared.", "The gap in r²SCAN is typically 20 to 30% too narrow, by our tests."], "structure": {"cell": {"a": 11.588, "c": 25.393}, "sites": [["K", "6b", 0, 0, 0], ["K", "12c", 0, 0, 0.1665], ["K", "18e", 0.3527, 0, 0.25], ["W", "18e", 0.6817, 0, 0.25], ["O", "36f", 0.0189, 0.1824, 0.4072], ["O", "36f", 0.0354, 0.2523, 0.8156], ["O", "36f", 0.0575, 0.2359, 0.0452], ["O", "36f", 0.0884, 0.514, 0.3756]], "relaxed_in": "r²SCAN", "before_relaxation": {"source": "a measured one from the Crystallography Open Database", "space_group": "R-3c", "cell": {"a": 11.598, "c": 25.36}, "sites": [["K", "6b", 0, 0, 0], ["K", "12c", 0, 0, 0.1669], ["K", "18e", 0.3538, 0, 0.25], ["W", "18e", 0.6822, 0, 0.25], ["O", "36f", 0.0204, 0.1843, 0.4065], ["O", "36f", 0.0361, 0.2528, 0.8153], ["O", "36f", 0.057, 0.2361, 0.0449], ["O", "36f", 0.0885, 0.5156, 0.3763]]}}, "values": {"formation_energy_eV_per_atom": -1.24, "energy_above_hull_meV_per_atom": 280, "cohesive_energy_eV_per_atom": 4.18, "band_gap_eV": 2.94, "gap_is_direct": false, "least_direct_gap_eV": 2.95, "density_g_per_cm3": 3.95, "volume_Å3_per_atom": 14.91, "magnetic_order": "none", "formation_energy_with_spin_orbit_eV_per_atom": -1.234, "band_gap_with_spin_orbit_eV": 2.93, "least_direct_gap_with_spin_orbit_eV": 2.94, "dimensions_of_bonding": 3, "is_polar": false, "nearest_neighbours_Å": {"O–O": 1.48, "W–O": 1.96, "K–O": 2.71}, "neighbours": {"K1": "12 O (6 at 2.72 and 6 at 3.10 Å)", "K2": "9 O (3 at 2.71, 3 at 2.75 and 3 at 2.78 Å)", "K3": "8 O (6 at 2.77 to 2.83 and 2 at 3.18 Å) [2 more O at 3.35 Å]", "W": "8 O (4 at 1.96 and 4 at 1.97 Å)", "O1": "1 O at 1.49 Å, 1 W at 1.96 Å (O–O–W 68°) and 3 K (1 at 2.75, 1 at 3.10 and 1 at 3.18 Å)", "O2, O3 and O4": "1 O at 1.48 to 1.49 Å, 1 W at 1.96 to 1.97 Å (O–O–W 68°) and 2 K at 2.71 to 2.83 Å"}, "shortest_distances_of_other_pairs_Å": {"K–W": 3.81}, "lowest_mixture_of_other_formulas": [{"formula": "K2WO4", "space_group": "C2/m", "share_of_atoms": 0.636, "formation_energy_eV_per_atom": -2.372, "structure_is_from": "the Materials Project"}, {"formula": "O2", "space_group": "C2/m", "share_of_atoms": 0.364, "formation_energy_eV_per_atom": -0.028, "structure_is_from": "the Materials Project"}], "energy_above_that_mixture_meV_per_atom": 280}, "measured": ["Measured at an unlisted temperature: a = 11.598 Å and c = 25.360 Å (Stomberg, Journal of the Less-Common Metals 143, 363, 1988; COD 1530825). The relaxed volume is the same. In the measured cell, the relaxed fractional coordinates put every atom within 0.03 Å of its measured place.", "Measured: volume 14.92 Å³/atom (diffraction)."], "notes_on_the_results": {"notes": ["The relaxed crystal is itself among the listed phases, one from the Materials Project, and the Materials Project or the COD lists a sample in its space group.", "No moments survive from a start with parallel spins.", "The band gap is indirect, from the zone-boundary point k = (0, 0, 1.5) to a point near k = (0, 0.35, 0.28). The least direct gap lies at the zone-boundary point k = (0, 0.5, 1). Here k is in the reciprocal axes of the conventional cell."]}, "run_times": {"relaxation_and_ground_state": ["The learned potential PET-MAD, first guess at the structure, which DFT may not use (66 atoms): 21 s on 4 vCPUs (AMD EPYC).", "r²SCAN single point, 2 runs (66 atoms): 13 s (16 k-points, spin-polarised) and 22 s (50 k-points) on 16 vCPUs (Intel Xeon).", "r²SCAN single point (66 atoms, 9 k-points): 27 s on 4 vCPUs (Intel Xeon).", "r²SCAN relaxation (66 atoms, 16 k-points, 7 steps): 19 s on 16 vCPUs (Intel Xeon).", "r²SCAN single point with band energies, 2 runs (66 atoms, 16 k-points): 18 s (bands at 14 k-points) and 30 s (bands at 17 k-points) on 16 vCPUs (Intel Xeon).", "r²SCAN+SOC single point with band energies (66 atoms, 9 k-points, bands at 8 k-points): 58 s on 16 vCPUs (Intel Xeon).", "Together these used 46 vCPU-minutes."]}}